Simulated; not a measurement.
{"material": "amorphous SiO₂/largely crystalline HfO₂ with an oxide layer of Y", "family": "dipole layers between amorphous silica and largely crystalline hafnia", "design": {"dopant": "Y", "codopant": null, "share": 50}, "added_cations_1e14_per_cm2": {"Y": 7.26}, "method": "Learned potentials made this structure. NEP89 quenched the two films, and PET-MAD relaxed them, and then, with every mass set to 25 u, melted the middle of the stack at 5000 K, held it at 3200 K for 4.5 ps, cooled it to 1400 K in 9 ps and then to 100 K, and relaxed it. r²SCAN at 500 eV (PAW, Γ point, dipole correction) then relaxed it for up to 12 steps, towards 0.12 eV/Å. Atoms tagged 0 stayed where the potentials put them, and those tagged 2 moved as one body. The undoped stacks' and crystalline oxides' values were calculated beforehand in the DFT code, with the same PAW files. A threshold shift is the vacuum step of a blank, which is the same stack with a layer of HfO₂, less this stack's.", "check_against_measurements": "This method missed its check: for six elements, differences between mean shifts were 0.32 V off, where 0.25 was allowed and predicting no change gives 0.44. That supports a large change's direction, and not its size. The other quantities are unchecked. Measured with Y alone, in other stacks: −0.14 V for 0.1 nm of its oxide, and −0.22 V for 0.7 nm (Zheng et al., IEEE Transactions on Electron Devices, 2022).", "limits": "There is no silicon channel, gate metal or fixed charge, and the layer was put at the interface by hand. The potentials have no explicit long-range electrostatics. PET-MAD's energies favour large dipoles more than r²SCAN's do, so it probably exaggerates differences between layers. The slab's free faces can set its gap. The melt's height is fixed by an assumed volume for each oxide, which the added thickness mostly repeats.", "note": "This is one small glass. Its step scatters from glass to glass by 0.6 to 1.2 V, depending on the layer, so only the mean of many is a prediction. A state's shares are as the DFT code divides it among the atoms, and another division would give other shares.", "zero_of_the_shifts": "The blank only adds HfO₂ to HfO₂, which should shift nothing, yet its vacuum step lies 0.26 ± 0.05 V from that of the stack with no layer, for an unknown cause. So the zero of these shifts is unsure by about that much, and those from the blank were mostly more negative than the measured ones.", "threshold_shift_of_all_cells_V": {"mean": -0.468, "standard_error": 0.07, "cells": 128, "mean_from_the_stack_with_no_layer": -0.203}, "r2SCAN": {"vacuum_step_hafnia_less_silica_eV": -1.463, "slab_gap_eV": 3.875, "highest_filled_state_shares": {"O": 0.95, "Si": 0.04, "Hf": 0.0, "Y": 0.01}, "lowest_empty_state_shares": {"O": 0.4, "Si": 0.0, "Hf": 0.6, "Y": 0.0}, "threshold_shift_V": 0.111, "largest_force_left_eV_per_angstrom": 0.669, "dopants": {"Y": {"effective_coordination_number": 5.16, "oxygen_bond_angstrom": 2.279, "share_of_its_oxygens_on_Si": 0.41, "share_of_its_oxygens_on_Hf": 0.66}}, "Si_O_Si_bridges": 41, "oxygens_on_one_Si": 14, "O_O_bonds": 0}, "structure_from_the_learned_potentials": {"cell_angstrom": [10.5, 10.5, 29.0], "elements": "O O O O Si O O Si O Si O Si O O O O O Si Si O O Si Si Si O Si O O O Si O O O Si Si O O O Si O Si O O Si O Si O O Si O O O O O Si O O O O O O Si O Si Si O O O Si O O Si O O Hf O O O O O Hf O Hf Hf O O O Hf Hf O Hf Hf O O Hf Hf O O O O O O O O O Hf O O Hf Hf O O O O O O O Hf O O O Hf Hf Hf O Hf Hf O O O Hf O O O Hf O O O Hf O Hf O Hf O O Y O Y O O Y Y O O O O O Y Y O O Y O Y", "tags": "11101010110011101010101001111111010100000111000000000001100111001111000111221212221211212222211111112212122121221211212111211122221221122111212211111111111111111111", "positions_angstrom": [[9.394, 7.805, 11.825], [7.716, 8.256, 9.673], [8.792, 3.583, 12.131], [5.884, 2.443, 5.446], [8.512, 3.494, 13.816], [0.564, 1.267, 5.361], [6.827, 1.839, 11.865], [8.22, 1.629, 8.246], [8.783, 6.173, 9.629], [3.356, 3.295, 10.433], [4.979, 0.571, 7.211], [3.121, 4.092, 7.629], [5.269, 1.331, 14.386], [0.554, 8.233, 9.904], [7.09, 6.673, 11.796], [8.508, 2.124, 5.206], [1.252, 8.66, 12.532], [9.2, 8.319, 5.823], [1.565, 7.526, 8.818], [8.0, 7.351, 5.217], [5.638, 0.933, 9.776], [5.835, 0.018, 8.464], [8.278, 7.254, 10.845], [1.862, 1.843, 8.723], [3.276, 1.653, 5.577], [4.499, 7.656, 9.034], [8.314, 2.296, 9.761], [3.416, 4.465, 9.25], [9.644, 4.44, 14.572], [9.757, 6.071, 15.039], [6.708, 4.319, 10.701], [1.225, 5.962, 8.65], [7.012, 6.582, 7.494], [5.904, 5.68, 11.136], [3.934, 6.487, 6.116], [3.006, 7.833, 9.619], [9.583, 1.3, 7.443], [5.411, 6.386, 5.421], [4.66, 1.943, 6.396], [0.157, 7.94, 5.174], [6.974, 6.236, 5.893], [6.018, 1.027, 18.747], [0.646, 2.272, 9.688], [7.662, 3.022, 11.078], [1.915, 0.639, 7.632], [9.534, 1.0, 5.839], [1.792, 3.168, 7.761], [2.84, 7.321, 5.256], [8.152, 7.243, 8.454], [7.395, 0.229, 8.058], [2.162, 9.77, 5.37], [4.149, 7.168, 7.557], [7.429, 4.682, 5.574], [3.195, 5.057, 6.341], [1.643, 8.293, 5.754], [4.849, 5.679, 12.35], [2.231, 3.881, 11.426], [9.048, 9.944, 5.572], [7.467, 2.858, 7.488], [5.358, 6.544, 9.868], [3.159, 1.855, 9.676], [4.596, 10.471, 13.723], [4.41, 3.12, 7.485], [1.981, 0.748, 5.986], [5.348, 1.439, 11.266], [8.676, 1.87, 14.131], [5.335, 9.032, 8.842], [4.58, 0.308, 12.118], [7.337, 3.072, 5.88], [9.196, 7.953, 7.426], [1.437, 8.235, 7.35], [0.506, 7.731, 11.458], [3.18, 10.024, 14.309], [9.477, 8.657, 17.974], [2.256, 0.529, 23.398], [0.504, 6.928, 23.822], [4.625, 2.895, 11.341], [2.26, 9.776, 21.814], [7.483, 3.329, 20.144], [5.757, 9.783, 21.81], [9.255, 0.53, 23.396], [5.757, 7.256, 22.011], [9.396, 9.722, 19.728], [5.756, 0.533, 23.395], [5.832, 3.629, 18.002], [4.199, 5.828, 19.39], [5.756, 2.006, 22.005], [9.224, 4.754, 19.69], [7.508, 8.37, 22.294], [7.507, 4.488, 23.767], [5.756, 5.782, 23.399], [0.508, 3.115, 22.296], [4.008, 4.487, 23.771], [0.371, 5.925, 19.428], [7.201, 0.668, 14.761], [0.45, 2.042, 18.668], [5.898, 8.6, 18.029], [5.85, 9.42, 14.001], [8.057, 9.7, 15.727], [4.027, 3.392, 20.118], [0.506, 4.485, 23.768], [9.257, 7.251, 22.002], [0.469, 3.442, 20.208], [7.51, 6.93, 23.821], [7.544, 8.982, 20.19], [7.507, 3.12, 22.294], [2.256, 7.248, 22.008], [3.835, 2.318, 16.631], [4.005, 8.368, 22.298], [5.659, 9.708, 19.679], [7.507, 9.738, 23.769], [0.505, 9.735, 23.765], [9.271, 3.434, 18.208], [2.257, 1.998, 22.007], [4.026, 8.517, 20.15], [0.442, 1.792, 16.596], [4.004, 6.928, 23.826], [5.865, 4.746, 19.676], [9.258, 2.002, 22.007], [7.542, 5.825, 19.151], [3.511, 7.2, 14.201], [2.264, 4.917, 19.532], [4.006, 3.119, 22.296], [1.948, 8.396, 14.35], [4.009, 0.487, 19.985], [2.297, 9.892, 19.699], [2.256, 5.779, 23.4], [5.756, 4.534, 21.812], [4.006, 1.678, 23.822], [4.008, 9.737, 23.771], [4.027, 2.002, 18.62], [7.505, 1.68, 23.82], [9.254, 9.779, 21.811], [9.9, 6.268, 16.691], [7.49, 2.283, 18.193], [9.257, 4.528, 21.81], [0.506, 1.677, 23.826], [7.026, 4.005, 14.177], [0.713, 7.386, 17.912], [0.539, 8.507, 20.086], [9.256, 5.781, 23.394], [9.017, 0.808, 18.403], [0.507, 8.365, 22.293], [2.259, 4.527, 21.815], [0.463, 0.538, 20.021], [9.988, 10.32, 16.432], [2.085, 3.43, 18.266], [2.638, 5.441, 13.032], [0.715, 6.501, 14.374], [2.339, 8.624, 18.108], [7.654, 7.533, 16.954], [4.139, 7.307, 17.76], [5.721, 6.64, 16.149], [0.98, 6.181, 11.543], [0.842, 8.728, 15.981], [2.244, 0.954, 18.382], [2.238, 6.011, 17.696], [0.537, 4.486, 10.046], [5.85, 7.068, 14.051], [8.307, 6.826, 14.822], [7.059, 1.921, 16.28], [5.31, 3.383, 15.438], [3.316, 4.125, 14.624], [1.988, 3.274, 16.088]]}, "structure_after_r2SCAN": {"cell_angstrom": [10.5, 10.5, 29.0], "elements": "O O O O Si O O Si O Si O Si O O O O O Si Si O O Si Si Si O Si O O O Si O O O Si Si O O O Si O Si O O Si O Si O O Si O O O O O Si O O O O O O Si O Si Si O O O Si O O Si O O Hf O O O O O Hf O Hf Hf O O O Hf Hf O Hf Hf O O Hf Hf O O O O O O O O O Hf O O Hf Hf O O O O O O O Hf O O O Hf Hf Hf O Hf Hf O O O Hf O O O Hf O O O Hf O Hf O Hf O O Y O Y O O Y Y O O O O O Y Y O O Y O Y", "tags": "11101010110011101010101001111111010100000111000000000001100111001111000111221212221211212222211111112212122121221211212111211122221221122111212211111111111111111111", "positions_angstrom": [[9.464, 7.741, 11.837], [7.746, 8.258, 9.688], [8.915, 3.881, 11.754], [5.884, 2.443, 5.446], [8.782, 3.745, 13.448], [0.564, 1.267, 5.361], [6.937, 1.917, 11.805], [8.22, 1.629, 8.246], [8.806, 6.171, 9.603], [3.364, 3.275, 10.444], [4.979, 0.571, 7.211], [3.121, 4.092, 7.629], [5.447, 1.351, 14.022], [0.53, 8.202, 9.888], [7.13, 6.631, 11.744], [8.508, 2.124, 5.206], [1.391, 8.67, 12.438], [9.2, 8.319, 5.823], [1.545, 7.508, 8.806], [8.0, 7.351, 5.217], [5.718, 1.036, 9.708], [5.835, 0.018, 8.464], [8.342, 7.241, 10.836], [1.862, 1.843, 8.723], [3.276, 1.653, 5.577], [4.467, 7.684, 9.029], [8.368, 2.312, 9.714], [3.415, 4.447, 9.264], [9.909, 4.647, 14.172], [10.049, 6.153, 14.849], [6.654, 4.336, 10.542], [1.226, 5.944, 8.652], [7.012, 6.582, 7.494], [5.9, 5.688, 11.08], [3.934, 6.487, 6.116], [2.977, 7.864, 9.6], [9.583, 1.3, 7.443], [5.411, 6.386, 5.421], [4.66, 1.943, 6.396], [0.157, 7.94, 5.174], [6.974, 6.236, 5.893], [6.524, 0.917, 18.369], [0.664, 2.27, 9.705], [7.701, 3.135, 10.93], [1.915, 0.639, 7.632], [9.534, 1.0, 5.839], [1.792, 3.168, 7.761], [2.84, 7.321, 5.256], [8.152, 7.243, 8.454], [7.395, 0.229, 8.058], [2.162, 9.77, 5.37], [4.149, 7.168, 7.557], [7.429, 4.682, 5.574], [3.195, 5.057, 6.341], [1.643, 8.293, 5.754], [4.894, 5.659, 12.334], [2.273, 3.841, 11.482], [9.048, 9.944, 5.572], [7.467, 2.858, 7.488], [5.331, 6.59, 9.867], [3.17, 1.848, 9.669], [4.757, 10.448, 13.542], [4.41, 3.12, 7.485], [1.981, 0.748, 5.986], [5.419, 1.467, 11.213], [9.079, 2.161, 13.638], [5.322, 9.054, 8.875], [4.671, 0.228, 11.921], [7.337, 3.072, 5.88], [9.196, 7.953, 7.426], [1.437, 8.235, 7.35], [0.58, 7.698, 11.442], [3.274, 10.276, 14.224], [9.642, 8.59, 17.571], [2.658, 0.48, 22.913], [0.906, 6.879, 23.338], [4.658, 2.889, 11.335], [2.662, 9.727, 21.329], [7.908, 3.297, 19.685], [6.159, 9.734, 21.326], [9.658, 0.481, 22.911], [6.159, 7.207, 21.526], [9.75, 9.709, 19.254], [6.158, 0.484, 22.91], [6.234, 3.582, 17.67], [4.572, 5.731, 18.843], [6.158, 1.957, 21.52], [9.662, 4.661, 19.22], [7.91, 8.321, 21.809], [7.909, 4.438, 23.282], [6.158, 5.733, 22.914], [0.91, 3.066, 21.811], [4.41, 4.438, 23.286], [0.735, 5.873, 19.053], [7.489, 1.088, 14.123], [0.893, 2.035, 18.04], [6.253, 8.484, 17.519], [5.787, 9.241, 13.778], [8.306, 10.003, 14.77], [4.391, 3.356, 19.666], [0.909, 4.436, 23.283], [9.659, 7.202, 21.517], [0.906, 3.378, 19.683], [7.912, 6.881, 23.336], [7.927, 8.856, 19.727], [7.91, 3.071, 21.809], [2.659, 7.199, 21.523], [4.71, 2.034, 16.343], [4.408, 8.319, 21.813], [6.067, 9.575, 19.197], [7.909, 9.689, 23.284], [0.907, 9.686, 23.28], [9.677, 3.366, 17.712], [2.659, 1.95, 21.522], [4.419, 8.424, 19.653], [0.746, 1.471, 16.099], [4.407, 6.879, 23.341], [6.217, 4.736, 19.269], [9.66, 1.952, 21.522], [7.93, 5.776, 18.74], [3.724, 7.209, 14.313], [2.588, 4.766, 18.903], [4.408, 3.07, 21.811], [2.177, 8.429, 14.22], [4.443, 0.381, 19.568], [2.702, 9.897, 19.18], [2.658, 5.73, 22.915], [6.158, 4.485, 21.328], [4.408, 1.63, 23.337], [4.41, 9.688, 23.286], [4.625, 1.903, 18.28], [7.908, 1.631, 23.335], [9.656, 9.73, 21.326], [10.171, 6.181, 16.502], [7.906, 2.257, 17.747], [9.66, 4.479, 21.325], [0.909, 1.628, 23.341], [7.261, 4.118, 13.841], [1.03, 7.419, 17.589], [0.905, 8.479, 19.567], [9.658, 5.732, 22.909], [9.303, 0.748, 17.963], [0.91, 8.316, 21.808], [2.661, 4.478, 21.33], [0.897, 0.495, 19.382], [9.994, 10.231, 15.979], [2.392, 3.402, 17.496], [2.722, 5.301, 13.177], [1.021, 6.582, 14.247], [2.709, 8.666, 17.613], [7.948, 7.18, 16.841], [4.412, 7.247, 17.275], [5.997, 6.181, 15.885], [1.073, 6.16, 11.539], [1.0, 8.726, 15.742], [2.788, 0.982, 17.824], [2.527, 6.089, 17.337], [0.544, 4.471, 10.096], [6.028, 7.072, 13.878], [8.606, 6.925, 14.694], [7.486, 2.121, 15.817], [5.66, 3.739, 15.321], [3.525, 3.845, 14.539], [2.818, 1.921, 15.421]]}, "run_times": ["melt and quench of 2 cells with the learned potential PET-MAD, 64 runs (164 atoms): 2,638 to 8,267 s each on 4 vCPUs (AMD EPYC, Intel Xeon).", "r²SCAN relaxation, 128 runs (164 atoms): 107 to 719 s each on 16 vCPUs (AMD EPYC, Intel Xeon).", "HSE06 single point, 4 runs (164 atoms): 399 to 619 s each on 16 vCPUs (AMD EPYC, Intel Xeon)."]}